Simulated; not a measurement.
{"formula": "WMoTe2Se2", "space_group": "P-3m1", "property": "Bader charges", "method": {"name": "r²SCAN+rVV10, with Bader's analysis of the density", "program": "our DFT code", "known_error": "In our tests on over 100 crystals, our DFT code's and VASP's mean charges of an element differed by 0.01 e in the median, and by about 0.3 e at most, in perchlorates, where our DFT code's match a calculation with all the electrons."}, "notes": ["A Bader charge is not an oxidation state: in a salt it's usually smaller, and in an alloy it also counts how the atoms share the space.", "Our own script averages the atoms' charges, and gives any maximum of the density on a bond between two like atoms of a non-metal or metalloid to those atoms.", "The values leave out spin–orbit coupling.", "The remaining notes are on the crystal's structure and ground state.", "Without spin–orbit coupling, a narrow gap in r²SCAN+rVV10 of a compound of Sb, Te, Hg or Tl can be too wide as well as too narrow."], "values": {"mean_charges_e": {"W": 1.2, "Mo": 0.63, "Te": -0.31, "Se": -0.61}, "mean_basin_volumes_Å3": {"W": 14.9, "Mo": 15.5, "Te": 28.7, "Se": 25.1}}, "structure": {"cell": {"a": 3.412, "c": 27.416}, "sites": [["W", "2d", "1/3", "2/3", 0.1181], ["Mo", "2d", "1/3", "2/3", 0.6319], ["Te", "2d", "1/3", "2/3", 0.3009], ["Te", "2d", "1/3", "2/3", 0.4354], ["Se", "2d", "1/3", "2/3", 0.8225], ["Se", "2d", "1/3", "2/3", 0.9412]], "relaxed_in": "r²SCAN+rVV10", "starting_structure": "a calculated one from the Alexandria database"}, "ground_state": {"method": "r²SCAN+rVV10", "program": "our DFT code", "energy_above_hull_meV_per_atom": 35, "magnetic_order": "none"}, "run_times": {"this_property": ["Our DFT code, r²SCAN+rVV10 single point with Bader charges (12 atoms, 144 k-points): 42 s on 4 vCPUs (AMD EPYC)."]}}